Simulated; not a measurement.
{"formula": "YZn", "space_group": "Pm-3m", "property": "orbital make-up of the electronic states", "method": {"name": "r²SCAN, with Löwdin's projections of the states", "program": "our DFT code", "known_error": "In our tests on 61 crystals, our DFT code and VASP agreed within 0.05 eV on a centre and 1 point on a share nine times in ten, but another choice of orbitals often changes a share by 10 to 60% of itself, and typically moves a centre by 0.1 eV, or by 0.3 for an early metal's d and 0.7 for a metal's p."}, "notes": ["Our DFT code projects the states on free atoms' orbitals, made orthogonal by Löwdin's method, and our own script averages over energy, so counts and shares are approximate.", "A shell's centre is the mean energy of the middle 80% of its filled states, over all its element's atoms, and its marks are the means around their 10% and 90% points. Its count includes its share of the bonds, so a formally empty shell has one too.", "In our tests against measurement (in arXiv:1505.05245 and arXiv:2007.11150), r²SCAN put the d states of Zn and Cd 1.6 to 3.2 eV too high.", "Energies are from the Fermi level, and states are counted down to −17 eV. A shell may have gaps between its marks, so its centre is a mean and needn't be a level. Weight in a distant band can pull a mark far out, and the centre too.", "Densities of states are of both spins, and are converged to about 5%, except beside narrow peaks and in dips. Those at the Fermi level are averaged over about 0.1 eV, so beside a steep edge they take in its tail.", "The rest of the states lies in shells that aren't named, such as most elements' outer s, or in no orbital, as between the atoms. Most metals' empty p shells aren't projected on, so their neighbours' counts and shares take in part of that weight.", "The d shell of Y is wide enough to take in part of the neighbours' states, so its weight in the filled states and at the Fermi level can be too high."], "structure": {"cell": {"a": 3.566}, "sites": [["Y", "1a", 0, 0, 0], ["Zn", "1b", 0.5, 0.5, 0.5]], "relaxed_in": "r²SCAN", "starting_structure": "a measured one from the Crystallography Open Database"}, "values": {"filled_shells": {"Y 4d": {"electrons_per_atom": 2.5, "centre_eV": -1.74, "lower_mark_eV": -4.7, "upper_mark_eV": -0.2}, "Zn 3d": {"electrons_per_atom": 9.9, "centre_eV": -7.18, "lower_mark_eV": -7.3, "upper_mark_eV": -7.1}}, "states_at_the_fermi_level_per_eV_per_atom": 0.95, "mean_states_per_eV_per_atom_in_ranges_from_the_fermi_level": {"−1.5 to 0 eV": 0.7, "−0.3 to 0 eV": 0.8, "0 to 0.3 eV": 0.92, "0 to 1.5 eV": 0.65}, "shares_at_the_fermi_level_percent": {"Y 4d": 77, "Zn 3d": 1, "the rest": 22}, "states_at_the_fermi_level_per_eV_per_atom_of_its_element": {"Y 4d": 1.47, "Zn 3d": 0.023}}, "ground_state": {"method": "r²SCAN", "program": "our DFT code", "energy_above_hull_meV_per_atom": 0, "magnetic_order": "none"}, "notes_on_the_results": {"notes": ["Within 1.5 eV of the Fermi level the density of states, per eV and atom and averaged over about 0.1 eV, is highest (1.33) at the upper end of that range. Within 1.5 eV of the Fermi level it is lowest (0.16) at +0.90 eV."]}, "run_times": {"this_property": ["Our DFT code, r²SCAN single point with density of states (2 atoms, 10×10×10 k-mesh, 18×18×18 k-mesh for the density of states): 4 s on 4 vCPUs (AMD EPYC)."]}}